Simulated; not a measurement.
{"formula": "CaTe", "space_group": "Fm-3m", "property": "Seebeck coefficient against doping and temperature", "of": {"carriers": "holes"}, "method": {"name": "Boltzmann equation at a constant relaxation time, on HSE06's bands with spin–orbit coupling, as our own script fitted them to its levels and r²SCAN's", "program": "The DFT code and BoltzTraP2 26.3.1"}, "notes": ["Each mass is that of one parabolic band with as many holes and the same conductivity or Seebeck coefficient.", "While one sign of carrier conducts, the coefficient depends on how the relaxation time changes with energy, and not on its length. The second set of values has scattering in proportion to the density of states, which in doped crystals missed measurements by more, nearly always falling short, and sometimes had the wrong sign.", "The highest power factor is sought among the dopings of 10¹⁷ to 10²¹ per cm³ that give the coefficient the carriers' own sign, and leave the Fermi level within 0.5 eV of the gap.", "Doping only moves the Fermi level in the static crystal's bands, which is crude at 10²¹ per cm³. Phonon drag and polarons are left out, and whether the crystal can be so doped or so heated isn't calculated.", "The remaining notes are on the crystal's structure and ground state.", "The gap in r²SCAN+rVV10 is typically 20 to 30% too narrow, by our tests.", "With spin–orbit coupling a gap in r²SCAN+rVV10 is usually too narrow, so it needn't be nearer the real one than the gap without."], "caution": "Some of these results are doubtful; see the notes after them.", "structure": {"cell": {"a": 6.347}, "sites": [["Ca", "4a", 0, 0, 0], ["Te", "4b", 0.5, 0.5, 0.5]], "relaxed_in": "r²SCAN+rVV10", "starting_structure": "a measured one from the Crystallography Open Database"}, "values": {"net_doping_per_cm3": [1e+18, 1e+19, 1e+20, 1e+21], "seebeck_coefficient_microvolt_per_K": {"300 K": [441, 248, 90, 23], "600 K": [534, 337, 156, 46], "900 K": [589, 392, 204, 69]}, "seebeck_coefficient_with_scattering_by_density_of_states_microvolt_per_K": {"300 K": [392, 202, 57, 5], "600 K": [480, 284, 109, 11], "900 K": [532, 335, 149, 21]}, "conductivity_over_relaxation_time_1e18_per_ohm_m_s": {"300 K": [0.06, 0.6, 5.6, 40], "600 K": [0.056, 0.56, 5.3, 39], "900 K": [0.052, 0.52, 5.0, 38]}, "undoped_seebeck_coefficient_microvolt_per_K": {"900 K": -260}, "undoped_seebeck_coefficient_with_scattering_by_density_of_states_microvolt_per_K": {"900 K": -39}, "undoped_conductivity_over_relaxation_time_1e18_per_ohm_m_s": {"900 K": 3.6e-05}, "undoped_carriers_of_each_sign_per_cm3": {"900 K": 280000000000000.0}, "fermi_level_below_the_valence_band_top_eV": {"300 K": [-0.07, 0.0, 0.11, 0.44], "600 K": [-0.19, -0.07, 0.08, 0.43], "900 K": [-0.34, -0.16, 0.05, 0.42]}, "conductivity_mass_in_electron_masses": {"300 K": [0.47, 0.47, 0.5, 0.7], "600 K": [0.5, 0.5, 0.53, 0.71], "900 K": [0.54, 0.54, 0.56, 0.74]}, "seebeck_mass_in_electron_masses": {"300 K": [0.66, 0.67, 0.68, 0.77], "600 K": [0.68, 0.68, 0.7, 0.78], "900 K": [0.7, 0.7, 0.71, 0.79]}, "highest_power_factor_over_relaxation_time_1e10_W_per_m_K2_s": {"300 K": 4.9, "600 K": 13, "900 K": 23}, "doping_at_that_power_factor_per_cm3": {"300 K": 4e+19, "600 K": 1e+20, "900 K": 2e+20}, "seebeck_coefficient_at_that_power_factor_microvolt_per_K": {"300 K": 137, "600 K": 136, "900 K": 142}, "gap_of_these_bands_eV": 1.98}, "ground_state": {"method": "r²SCAN+rVV10", "program": "dft", "energy_above_hull_meV_per_atom": 0, "magnetic_order": "none"}, "notes_on_the_results": {"notes": ["The bands are r²SCAN's, corrected by a fit to HSE06's own levels at 58 k-points. Near the edges the fit misses a point that is left out of it by about 1 meV, on average.", "The bands have a gap of 1.98 eV, against a gap of 1.64 eV in r²SCAN with spin–orbit coupling.", "Within 0.3 eV of their top, the valence bands have maxima at Γ (one valley, shared by 2 bands).", "The sums count the calculated bands' states within 1.2 eV of the band edges, with BoltzTraP2's limit on the Fermi function's argument (fd._FD_XMAX) set to 60. For the second set, our script finds the mean squared velocity at each energy in bins of 0.005 meV, on up to eight randomly shifted k-meshes.", "BoltzTraP2 interpolated the bands from 106 k-points that symmetry leaves distinct, and misses further points near the edges by about 1 meV. As a check, the sums were repeated with those further points in the interpolation, with other random shifts. That changes the given tables of Seebeck coefficients and conductivities by 3% or less, with a coefficient's size taken as at least 86 μV/K and at most 500.", "The undoped values hang on the gap, and the coefficient above all on the assumption that electrons and holes have the same relaxation time. At 900 K they hold only for a perfect crystal, since a real one's defects can outnumber so few carriers. At 300 and 600 K so few carriers cross the gap that they aren't given.", "The remaining notes are on the crystal's structure and ground state.", "Learned potentials relaxed some other structures of this formula and put them higher, and DFT didn't calculate them, so one may still be lower."], "on_the_method": {"known_error": "In our only tests with gaps over 1 eV in r²SCAN, on three oxides and TiCoSb, whose gaps reach 2.2 eV, it fell short of all 14 measured coefficients, typically by a third."}}, "run_times": {"this_property": ["r²SCAN single point, 2 runs (2 atoms): 4 s (5×5×5 k-mesh) and 4 s (9×9×9 k-mesh) on 4 vCPUs (AMD EPYC).", "r²SCAN single point with band energies, 4 runs (2 atoms, 5×5×5 k-mesh): from 3 s (bands at 13 k-points) to 6 s (bands at 48 k-points) on 4 vCPUs (AMD EPYC), summing to 15 s.", "r²SCAN+SOC single point with band energies, 4 runs (2 atoms, 5×5×5 k-mesh): from 4 s (bands at 10 k-points) to 11 s (bands at 71 k-points) on 4 vCPUs (AMD EPYC), summing to 27 s.", "Gaussian-process model of a hybrid's correction to the bands, 3 runs: 2 s each on 4 vCPUs (AMD EPYC), summing to 6 s.", "HSE06+SOC single point with band energies, 2 runs (2 atoms, 5×5×5 k-mesh, light settings): 22 s (bands at 20 k-points) and 28 s (bands at 28 k-points) on 16 vCPUs (AMD EPYC).", "BoltzTraP2, band interpolation and Boltzmann transport, 2 runs (2 atoms, 4 bands): 8 s (106 irreducible k-points) and 8 s (146 irreducible k-points) on 4 vCPUs (AMD EPYC).", "BoltzTraP2, band interpolation and search for valleys (2 atoms, 4 bands, 106 irreducible k-points): 4 s on 4 vCPUs (AMD EPYC).", "Together these used 18 vCPU-minutes."]}}